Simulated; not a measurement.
{"material": "amorphous SiO₂/largely crystalline HfO₂ with an oxide layer of 50% Dy and 50% La, at 3.6×10¹⁴ cations/cm²", "family": "thinner and thicker dipole layers between amorphous silica and largely crystalline hafnia", "design": {"dopant": "La", "codopant": "Dy", "share": 50, "cations": 4}, "added_cations_1e14_per_cm2": {"Dy": 1.81, "La": 1.81}, "method": "Learned potentials made this structure. NEP89 quenched the two films, and PET-MAD relaxed them, and then, with every mass set to 25 u, melted the middle of the stack at 5000 K, held it at 3200 K for 4.5 ps, cooled it to 1400 K in 9 ps and then to 100 K, and relaxed it. r²SCAN in our DFT code at 500 eV (PAW, Γ point, dipole correction) then relaxed it for up to 12 steps, towards 0.12 eV/Å. Atoms tagged 0 stayed where the potentials put them, and those tagged 2 moved as one body. The undoped stacks' and crystalline oxides' values were calculated beforehand in our DFT code, with the same PAW files. A threshold shift is the vacuum step of a blank, which is the same stack with a layer of HfO₂, less this stack's. The learned potential is poor for open 4f shells, so it melted Y in place of Dy, and only the DFT relaxation tells the two apart. There Dy is trivalent, with its 4f electrons held in the core, so their levels are left out of the gap. The blank's layer has as many cations as this one. What HSE06 adds to the blank is taken from a blank with eight. No cell was tested for whether bonds still join the silica to the hafnia.", "check_against_measurements": "At this dose the method failed its check. With La, Al and Y, mean shifts from the blank were 0.165 V off, where predicting no shift gives 0.166, though the three came out in the measured order. From the stack with no layer, which wasn't the check's zero, they were 0.05 V off. The measured values were interpolated or scaled from other doses, and the other elements and quantities are unchecked at this one. Measured with Dy alone, in other stacks: about −0.25 V from a 1 nm cap, of which an unknown share reached the interface (Van Elshocht et al., Journal of Vacuum Science and Technology B 27, 209, 2009). Measured with La alone, in other stacks: −55 mV for each 10¹⁴/cm² (Suarez-Segovia et al., IEEE Electron Device Letters), and −0.35 V from a cap of unknown dose (Sato et al., VLSI Symposium 2008).", "limits": "There is no silicon channel, gate metal or fixed charge, and the layer was put at the interface by hand. The potentials have no explicit long-range electrostatics. PET-MAD's energies favour large dipoles more than r²SCAN's do, so it probably exaggerates differences between layers. The slab's free faces can set its gap. The melt's height is fixed by an assumed volume for each oxide, which the added thickness mostly repeats.", "note": "This is one small glass. Its step scatters from glass to glass by 0.6 to 1.2 V, depending on the layer, so only the mean of many is a prediction. A state's shares are as our DFT code divides it among the atoms, and another division would give other shares.", "caution": "Some of these results are doubtful; see the notes after them.", "zero_of_the_shifts": "The blank only adds HfO₂ to HfO₂, which should shift nothing, yet its vacuum step lies 0.21 ± 0.05 V from that of the stack with no layer, for an unknown cause. So the zero of these shifts is unsure by about that much, and those from the blank were mostly more negative than the measured ones.", "threshold_shift_of_all_cells_V": {"mean": -0.312, "standard_error": 0.072, "cells": 128, "mean_from_the_stack_with_no_layer": -0.099}, "r2SCAN": {"vacuum_step_hafnia_less_silica_eV": -0.856, "slab_gap_eV": 3.941, "highest_filled_state_shares": {"Si": 0.0, "O": 0.93, "Hf": 0.07, "La": 0.0, "Dy": 0.0}, "lowest_empty_state_shares": {"Si": 0.0, "O": 0.34, "Hf": 0.31, "La": 0.34, "Dy": 0.0}, "threshold_shift_V": -0.49, "largest_force_left_eV_per_angstrom": 0.09, "dopants": {"Dy": {"effective_coordination_number": 4.82, "oxygen_bond_angstrom": 2.273, "share_of_its_oxygens_on_Si": 0.3, "share_of_its_oxygens_on_Hf": 0.9}, "La": {"effective_coordination_number": 4.94, "oxygen_bond_angstrom": 2.458, "share_of_its_oxygens_on_Si": 0.18, "share_of_its_oxygens_on_Hf": 0.82}}, "Si_O_Si_bridges": 44, "oxygens_on_one_Si": 8, "O_O_bonds": 0}, "structure_from_the_learned_potentials": {"cell_angstrom": [10.5, 10.5, 28.0], "elements": "Si O Si O O Si Si O Si O O O O Si O Si O O O O Si O Si O O Si Si Si O O O O Si O O Si O O O Si O O O Si O Si O O O O O O O Si Si O O O O O O O Si Si Si O Si O O Si O O Hf Hf Hf Hf Hf O O O Hf Hf O Hf Hf O O O O O O Hf O O O O O O Hf Hf O Hf O O O O O O Hf O O O Hf O Hf O Hf Hf O O O O O Hf O Hf O O O O O Hf Hf O Hf Hf O O O O O O O O O La Dy O O O O O La Dy", "tags": "1111001010010000000001011110000101010010101000101011001100011111111100112221222221112211211212121111121211121212221211212212121212211221211121221111111111", "positions_angstrom": [[7.223, 4.779, 9.177], [5.493, 2.096, 11.853], [10.125, 3.452, 15.338], [0.752, 7.666, 11.947], [0.617, 8.298, 5.771], [5.634, 7.336, 8.451], [6.154, 3.611, 11.838], [6.863, 6.361, 8.901], [9.901, 7.613, 11.019], [8.092, 10.269, 7.847], [0.619, 5.64, 5.906], [4.84, 7.952, 9.688], [3.835, 1.949, 5.28], [0.667, 4.243, 6.737], [4.625, 6.351, 7.625], [8.202, 0.136, 6.253], [4.425, 3.103, 7.522], [7.179, 9.641, 5.441], [0.771, 4.534, 8.335], [8.822, 2.155, 8.481], [4.677, 1.736, 8.36], [6.111, 4.186, 10.265], [8.435, 2.931, 7.114], [2.408, 9.238, 9.836], [7.761, 3.64, 12.247], [2.129, 6.844, 11.731], [4.264, 1.191, 11.237], [1.352, 7.004, 6.367], [7.817, 1.752, 6.13], [5.42, 7.312, 5.279], [9.778, 3.491, 6.414], [10.122, 8.924, 10.066], [3.579, 0.453, 5.924], [9.947, 2.506, 11.301], [2.006, 3.444, 6.304], [3.826, 8.835, 10.571], [9.753, 10.49, 5.772], [1.272, 7.04, 8.0], [3.397, 7.845, 11.792], [5.799, 8.831, 5.845], [4.694, 10.13, 11.003], [2.869, 7.014, 5.818], [2.969, 1.106, 12.155], [7.788, 0.97, 8.896], [6.238, 1.427, 8.684], [0.658, 9.84, 6.268], [8.614, 4.478, 9.992], [2.009, 0.063, 5.714], [10.107, 6.422, 9.914], [0.725, 9.852, 7.878], [8.281, 0.606, 10.409], [10.14, 0.255, 12.476], [3.978, 0.544, 7.502], [3.627, 3.347, 6.126], [1.079, 4.648, 13.233], [0.585, 0.696, 10.082], [5.976, 8.555, 7.438], [4.214, 4.76, 5.527], [7.401, 4.099, 7.637], [2.158, 5.816, 12.965], [8.608, 7.502, 11.949], [3.923, 1.836, 9.782], [9.137, 3.894, 11.42], [0.943, 5.95, 9.151], [9.77, 0.913, 11.02], [5.499, 4.394, 13.086], [0.901, 9.732, 9.457], [10.215, 4.792, 12.278], [4.566, 9.791, 5.363], [4.319, 6.324, 6.023], [7.07, 9.63, 17.231], [2.1, 6.007, 10.306], [6.808, 4.434, 21.189], [9.395, 2.68, 22.288], [4.145, 9.683, 22.28], [3.097, 0.374, 16.216], [9.397, 9.68, 22.285], [8.248, 0.934, 22.713], [5.399, 6.181, 20.704], [2.677, 6.183, 20.9], [1.561, 4.434, 21.192], [2.331, 4.197, 17.016], [1.026, 4.346, 19.027], [10.499, 2.489, 18.703], [9.394, 6.179, 22.287], [5.439, 4.436, 22.664], [0.424, 3.182, 16.765], [6.607, 0.972, 18.98], [0.188, 7.936, 22.654], [4.186, 0.905, 18.114], [8.623, 4.052, 15.447], [1.561, 7.934, 21.184], [9.379, 0.73, 19.01], [8.247, 4.434, 22.716], [1.898, 9.711, 17.192], [0.188, 4.429, 22.661], [9.878, 0.026, 16.768], [8.621, 2.824, 17.898], [6.081, 9.924, 15.243], [1.305, 1.398, 13.17], [3.69, 4.004, 18.539], [6.81, 7.928, 21.185], [1.677, 6.073, 17.176], [2.674, 2.686, 20.904], [6.18, 8.553, 13.892], [8.971, 5.792, 17.804], [9.606, 8.157, 18.289], [0.15, 2.676, 20.706], [5.148, 2.652, 18.565], [7.929, 6.179, 20.894], [6.369, 7.901, 18.901], [5.395, 2.692, 20.704], [6.811, 0.933, 21.186], [2.674, 9.684, 20.892], [0.436, 9.762, 18.484], [5.437, 0.935, 22.652], [8.17, 0.902, 17.416], [5.456, 9.81, 18.505], [8.248, 7.926, 22.713], [3.941, 4.897, 16.055], [7.924, 2.685, 20.899], [2.998, 7.937, 22.711], [4.741, 0.817, 14.883], [4.145, 2.685, 22.29], [1.456, 7.96, 19.158], [1.559, 0.933, 21.186], [4.647, 9.299, 16.67], [2.998, 0.932, 22.711], [1.394, 1.094, 19.051], [0.147, 9.684, 20.7], [5.439, 7.934, 22.657], [7.965, 7.648, 17.302], [7.598, 4.408, 17.155], [2.997, 4.437, 22.721], [4.146, 6.184, 22.29], [0.333, 6.372, 18.553], [5.397, 9.679, 20.697], [7.759, 0.588, 15.279], [10.227, 2.125, 14.43], [6.436, 4.392, 18.942], [0.154, 6.179, 20.707], [1.908, 3.292, 13.098], [0.188, 0.928, 22.66], [7.921, 9.681, 20.903], [0.558, 4.696, 14.772], [4.769, 6.132, 18.188], [9.646, 10.114, 14.723], [8.522, 8.107, 15.414], [2.953, 2.413, 16.097], [6.059, 2.946, 16.745], [6.633, 6.176, 16.615], [1.67, 0.199, 14.653], [7.371, 6.767, 13.744], [4.684, 3.208, 14.899]]}, "structure_after_r2SCAN": {"cell_angstrom": [10.5, 10.5, 28.0], "elements": "Si O Si O O Si Si O Si O O O O Si O Si O O O O Si O Si O O Si Si Si O O O O Si O O Si O O O Si O O O Si O Si O O O O O O O Si Si O O O O O O O Si Si Si O Si O O Si O O Hf Hf Hf Hf Hf O O O Hf Hf O Hf Hf O O O O O O Hf O O O O O O Hf Hf O Hf O O O O O O Hf O O O Hf O Hf O Hf Hf O O O O O Hf O Hf O O O O O Hf Hf O Hf Hf O O O O O O O O O La Dy O O O O O La Dy", "tags": "1111001010010000000001011110000101010010101000101011001100011111111100112221222221112211211212121111121211121212221211212212121212211221211121221111111111", "positions_angstrom": [[7.207, 4.775, 9.155], [5.306, 2.198, 11.912], [9.765, 3.616, 15.046], [0.695, 7.666, 11.916], [0.617, 8.298, 5.771], [5.634, 7.336, 8.451], [6.094, 3.651, 11.782], [6.863, 6.361, 8.901], [9.849, 7.61, 10.98], [8.092, 10.269, 7.847], [0.619, 5.64, 5.906], [4.854, 7.992, 9.692], [3.835, 1.949, 5.28], [0.667, 4.243, 6.737], [4.625, 6.351, 7.625], [8.202, 0.136, 6.253], [4.425, 3.103, 7.522], [7.179, 9.641, 5.441], [0.771, 4.534, 8.335], [8.822, 2.155, 8.481], [4.677, 1.736, 8.36], [6.073, 4.162, 10.195], [8.435, 2.931, 7.114], [2.394, 9.249, 9.822], [7.702, 3.584, 12.172], [2.088, 6.873, 11.708], [4.129, 1.244, 11.232], [1.352, 7.004, 6.367], [7.817, 1.752, 6.13], [5.42, 7.312, 5.279], [9.778, 3.491, 6.414], [10.094, 8.928, 10.038], [3.579, 0.453, 5.924], [9.909, 2.477, 11.224], [2.006, 3.444, 6.304], [3.807, 8.863, 10.568], [9.753, 10.49, 5.772], [1.272, 7.04, 8.0], [3.353, 7.871, 11.774], [5.799, 8.831, 5.845], [4.613, 10.187, 11.039], [2.869, 7.014, 5.818], [2.779, 1.192, 12.063], [7.788, 0.97, 8.896], [6.238, 1.427, 8.684], [0.658, 9.84, 6.268], [8.59, 4.485, 9.974], [2.009, 0.063, 5.714], [10.074, 6.427, 9.873], [0.725, 9.852, 7.878], [8.208, 0.581, 10.4], [9.999, 0.209, 12.381], [3.978, 0.544, 7.502], [3.627, 3.347, 6.126], [1.047, 4.69, 13.2], [0.545, 0.698, 10.038], [5.976, 8.555, 7.438], [4.214, 4.76, 5.527], [7.401, 4.099, 7.637], [2.129, 5.85, 12.943], [8.54, 7.491, 11.878], [3.892, 1.865, 9.755], [9.099, 3.863, 11.387], [0.925, 5.951, 9.143], [9.708, 0.885, 10.944], [5.462, 4.58, 12.934], [0.887, 9.727, 9.448], [10.233, 4.75, 12.178], [4.566, 9.791, 5.363], [4.319, 6.324, 6.023], [6.646, 9.684, 16.87], [2.074, 6.016, 10.3], [6.316, 4.515, 20.832], [8.903, 2.762, 21.93], [3.653, 9.764, 21.923], [2.724, 0.394, 16.028], [8.905, 9.761, 21.928], [7.756, 1.015, 22.356], [4.906, 6.262, 20.347], [2.185, 6.264, 20.543], [1.069, 4.515, 20.834], [1.858, 4.242, 16.692], [0.537, 4.409, 18.675], [9.991, 2.542, 18.368], [8.902, 6.26, 21.93], [4.947, 4.517, 22.307], [-0.02, 3.214, 16.469], [6.175, 1.065, 18.602], [-0.304, 8.017, 22.296], [3.747, 0.943, 17.865], [8.295, 4.274, 15.093], [1.069, 8.015, 20.827], [8.894, 0.78, 18.634], [7.755, 4.515, 22.358], [1.498, 9.703, 16.918], [-0.304, 4.51, 22.304], [9.494, 0.1, 16.408], [8.158, 2.87, 17.457], [5.659, 9.953, 14.908], [1.076, 1.477, 13.071], [3.251, 4.119, 18.197], [6.318, 8.009, 20.828], [1.424, 6.183, 17.002], [2.182, 2.766, 20.547], [5.768, 8.529, 13.632], [8.504, 5.842, 17.493], [9.167, 8.215, 17.928], [-0.342, 2.757, 20.348], [4.692, 2.752, 18.192], [7.437, 6.26, 20.536], [5.93, 7.963, 18.55], [4.903, 2.772, 20.347], [6.319, 1.014, 20.829], [2.182, 9.765, 20.535], [-0.012, 9.822, 18.141], [4.945, 1.016, 22.295], [7.748, 0.94, 17.012], [5.061, 9.886, 18.188], [7.756, 8.007, 22.356], [3.458, 4.941, 15.682], [7.432, 2.766, 20.542], [2.506, 8.018, 22.354], [4.322, 0.862, 14.615], [3.653, 2.766, 21.933], [0.974, 8.035, 18.828], [1.067, 1.014, 20.829], [4.23, 9.327, 16.376], [2.506, 1.013, 22.354], [0.909, 1.174, 18.694], [-0.345, 9.766, 20.343], [4.946, 8.015, 22.3], [7.507, 7.675, 17.015], [7.118, 4.468, 16.792], [2.505, 4.518, 22.364], [3.654, 6.265, 21.932], [-0.106, 6.44, 18.224], [4.905, 9.76, 20.34], [7.39, 0.544, 14.874], [9.965, 2.384, 14.046], [5.997, 4.441, 18.566], [-0.338, 6.26, 20.35], [1.943, 3.354, 13.204], [-0.304, 1.009, 22.302], [7.429, 9.762, 20.546], [0.38, 4.817, 14.683], [4.181, 6.257, 17.681], [9.26, 9.954, 14.432], [8.165, 8.089, 15.144], [2.566, 2.439, 15.912], [5.592, 3.036, 16.358], [6.19, 6.242, 16.205], [1.31, 0.229, 14.476], [6.982, 6.722, 13.513], [4.158, 3.237, 14.511]]}, "notes_on_the_results": {"known_limit": "Where our DFT code holds a lanthanide's 4f shell in the core, it uses pslibrary's PAW files with an added f projector. That projector was set by agreement with VASP, so a repeat in VASP isn't wholly independent. "}, "run_times": ["melt and quench of 2 cells with the learned potential PET-MAD, 64 runs (154 atoms): 1,974 to 5,751 s each on 4 vCPUs (AMD EPYC, Intel Xeon).", "r²SCAN relaxation in our DFT code, 128 runs (154 atoms): 101 to 719 s each on 16 vCPUs (AMD EPYC, Intel Xeon).", "HSE06 single point in our DFT code, 4 runs (154 atoms): 476 to 935 s each on 16 vCPUs (AMD EPYC, Intel Xeon)."]}